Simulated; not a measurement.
{"formula": "C14H16Ag2F6N6O8S2", "space_group": "C2/m", "property": "effective masses", "method": {"name": "r²SCAN+rVV10 without spin–orbit coupling or phonons, as the bare bands' conductivity masses, averaged over each edge's carriers at 300 K", "program": "The DFT code and BoltzTraP2 26.3.1"}, "notes": ["A carrier's mass is the harmonic mean over directions.", "The distance to the next band is the least at one k-point, among the states within 0.1 eV of the edge.", "Values are capped at 50 mₑ. A heavier mass is only rough, and the interpolation's noise can make it far too light.", "Coordinates of k are in the reciprocal axes of the conventional cell.", "The remaining notes are on the crystal's structure and ground state.", "r²SCAN+rVV10 puts Cu's and Ag's filled d levels too high, so such a compound's gap is typically 0.6 to 1.1 eV too narrow, and can close."], "caution": "Some of these results are doubtful; see the notes after them.", "structure": {"cell": {"a": 18.407, "b": 7.132, "c": 8.982, "beta": 99.8}, "sites": [["Ag", "4i", 0.173, 0, 0.3019], ["C", "4i", -0.0031, 0, 0.8507], ["C", "4i", 0.0639, 0, 0.9485], ["C", "4i", 0.3668, 0, 0.0829], ["C", "8j", 0.1167, 0.403, 0.3247], ["C", "8j", 0.242, 0.4028, 0.3416], ["O", "4i", 0.0853, 0, 0.5062], ["O", "4i", 0.3207, 0, 0.3401], ["O", "8j", 0.0657, 0.3283, 0.6777], ["N", "4i", 0.067, 0, 0.0978], ["N", "8j", 0.1793, 0.3057, 0.3314], ["H", "4i", -0.0063, 0, 0.729], ["H", "4i", 0.1156, 0, 0.906], ["H", "8j", 0.0655, 0.326, 0.3191], ["H", "8j", 0.0744, 0.1092, 0.5633], ["H", "8j", 0.2073, 0.1764, 0.6505], ["S", "4i", 0.3918, 0, 0.2907], ["F", "4i", 0.4273, 0, 0.019], ["F", "8j", 0.1734, 0.3482, 0.965]], "relaxed_in": "r²SCAN+rVV10", "starting_structure": "a measured one from the Crystallography Open Database"}, "values": {"electron_mass_mₑ": 4.4, "electron_masses_by_direction_mₑ": {"along b": 1.6, "at 4° from the normal to the ab plane": 25, "at 4° from a": "over 50"}, "electron_density_of_states_mass_mₑ": 5.6, "effective_density_of_conduction_states_at_300_K_per_cm3": 3.3e+20, "conduction_bottom_at": "zone-boundary point k = (1, 0, 0)", "distance_to_the_next_conduction_band_eV": 0.16, "hole_mass_mₑ": 2.9, "hole_masses_by_direction_mₑ": {"along b": 1.6, "at 22° from [101]": 2.4, "at 17° from [10−1]": "over 50"}, "hole_density_of_states_mass_mₑ": 4.5, "effective_density_of_valence_states_at_300_K_per_cm3": 2.4e+20, "valence_top_at": "zone-boundary point k = (1, 0, −0.5)", "distance_to_the_next_valence_band_eV": 0.02}, "ground_state": {"method": "r²SCAN+rVV10", "program": "dft", "energy_above_hull_meV_per_atom": 299, "magnetic_order": "none"}, "notes_on_the_results": {"notes": ["Electrons, whose edge lies at the zone-boundary point k = (1, 0, 0): 1.58 mₑ along b, 24.7 at 4° from the normal to the ab plane and 110 at 4° from a, with a harmonic mean of 4.40. Their density-of-states mass, with all bands and valleys, is 5.58 mₑ. At the edge's own wavevector, the next band lies 0.25 eV higher. Among the states within 0.1 eV of the edge, that vertical distance falls to about 0.16 eV.", "Holes, whose edge lies at the zone-boundary point k = (1, 0, −0.5): 1.65 mₑ along b, 2.37 at 22° from [101] and 150 at 17° from [10−1], with a harmonic mean of 2.90. Their density-of-states mass, with all bands and valleys, is 4.53 mₑ. At the edge's own wavevector, the next band lies 0.23 eV lower. Among the states within 0.1 eV of the edge, that vertical distance falls to about 0.02 eV.", "The gap of these bands, 1.72 eV, is well under HSE06's with spin–orbit coupling, 2.87, so their edges may be other states than the real ones, or have other shapes.", "The remaining notes are on the crystal's structure and ground state.", "Its volume ends 8% smaller than in the measured structure from which it began. The calculation leaves out thermal and zero-point expansion."], "on_the_method": {"known_error": "We have no test on bands as narrow as its electrons', whose masses depend strongly on the functional, and whose real carriers often hop as small polarons."}}, "run_times": {"this_property": ["r²SCAN+rVV10 single point with band energies, 5 runs (54 atoms, 24 k-points): from 16 s (bands at 31 k-points) to 63 s (bands at 320 k-points) on 16 vCPUs (AMD EPYC), summing to 3.6 min.", "BoltzTraP2, band interpolation and Boltzmann transport (54 atoms, 5 bands, 469 irreducible k-points): 3 s on 4 vCPUs (AMD EPYC).", "Together these used 59 vCPU-minutes."]}}